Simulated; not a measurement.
{"formula": "Eu3Ga4Ge6", "space_group": "C2/m", "property": "plasma frequency and Fermi velocity", "method": {"name": "r²SCAN", "program": "The DFT code and BoltzTraP2 26.3.1", "known_error": "In our tests on 28 metals, its plasma frequencies missed the measured ones by 13% in the median and were mostly too high, most of all in the magnets Fe and FeSn, at 1.7 and 2.6 times the measured."}, "notes": ["The sums over the Fermi surface are at 300 K, without spin–orbit coupling. The plasma frequency is Drude's, unscreened. All electrons are taken to have one mean free path λ, which isn't calculated. Correlations that make electrons heavier are left out.", "These are the figures of the magnetic order that is given, and can change much with that order.", "The remaining notes are on the crystal's structure and ground state.", "r²SCAN puts Eu's filled 4f levels too high, which narrows the gap of a compound of divalent Eu or closes it, and its volume can be 5% too small.", "r²SCAN can choose the wrong magnetic order in a metal."], "caution": "Some of these results are doubtful; see the notes after them.", "values": {"plasma_frequency_eV": 1.37, "rms_fermi_velocity_1e5_m_per_s": 2.79, "resistivity_times_mean_free_path_1e-16_ohm_m2": 84.5, "lowest_plasma_frequency_eV": 0.71, "highest_plasma_frequency_eV": 1.91, "resistivity_times_mean_free_path_along_best_axis_1e-16_ohm_m2": 46.2, "resistivity_times_mean_free_path_along_worst_axis_1e-16_ohm_m2": 225, "spin_polarisation_of_current_percent": -13}, "structure": {"cell": {"a": 24.106, "b": 4.314, "c": 10.915, "beta": 91.51}, "sites": [["Eu", "4i", 0.0228, 0, 0.3343], ["Eu", "4i", 0.144, 0, 0.6014], ["Eu", "4i", 0.3258, 0, 0.9554], ["Ga", "4i", 0.0767, 0, 0.0845], ["Ga", "4i", 0.2586, 0, 0.2429], ["Ga", "4i", 0.3616, 0, 0.6201], ["Ga", "4i", 0.4341, 0, 0.2256], ["Ge", "4i", 0.1055, 0, 0.8651], ["Ge", "4i", 0.1521, 0, 0.2615], ["Ge", "4i", 0.2093, 0, 0.8552], ["Ge", "4i", 0.2734, 0, 0.4734], ["Ge", "4i", 0.4471, 0, 0.4645], ["Ge", "4i", 0.4765, 0, 0.8971]], "relaxed_in": "r²SCAN", "starting_structure": "a measured one from the Crystallography Open Database"}, "ground_state": {"method": "r²SCAN", "program": "dft", "energy_above_hull_meV_per_atom": 0, "magnetic_order": "ferromagnetic", "kind_of_order_is_decided_in_this_method": false}, "notes_on_the_results": {"notes": ["The plasma frequency is 1.91 eV along b, 1.21 at 2° from the normal to the bc plane and 0.71 at 2° from c, with a root mean square of 1.37.", "The resistivity times λ is 46.2 × 10⁻¹⁶ Ω m² along b, 106 at 6° from the normal to the bc plane and 225 at 6° from c, with a harmonic mean of 84.5.", "The mean plasma frequency is 0.90 eV for the majority spin and 1.03 eV for the minority spin, which add in squares. In these sums the two spins have 0.15 and 0.05 states per eV and atom, with root-mean-square velocities of 2.13 and 4.19 × 10⁵ m/s. With one relaxation time, the current's spin polarisation is 13%, in favour of the minority spin.", "These figures aren't quite converged: between the two densest k-meshes that were used, the lowest, the middle and the highest plasma frequency differ by 0.00, 0.03 and 0.07 eV, and their root mean square by 3%.", "A check of the slopes at some points suggests that the interpolation makes the plasma frequency about 5% too low.", "The remaining notes are on the crystal's structure and ground state.", "The magnetic order is undecided, since the lowest states are too close to rank with confidence."]}, "run_times": {"this_property": ["r²SCAN single point with band energies, 46 runs (26 atoms, 192 k-points, spin-polarised): from 1.8 min (bands at 46 k-points) to 3.7 min (bands at 280 k-points) on 16 vCPUs (AMD EPYC), summing to 2.4 h.", "BoltzTraP2, band interpolation and Boltzmann transport, 5 runs (26 atoms): from 7 s (50 bands, 46 irreducible k-points) to 40 s (51 bands, 2,093 irreducible k-points) on 4 vCPUs (AMD EPYC), summing to 79 s.", "BoltzTraP2, band interpolation and Boltzmann transport (26 atoms, 51 bands, 5,874 irreducible k-points): 1.9 min on 32 vCPUs (AMD EPYC).", "Together these used 39 vCPU-hours."]}}